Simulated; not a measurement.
{"series": "P in place of the Si on the dangling bonds in a stack of HfO₂/SiO₂ on Si₀.₅Ge₀.₅(001)", "what_changes": "the site", "about": "These values are gathered from the members' own records, and the series may have further members that aren't given here. A pair of members is compared in the methods that have both. The methods disagree on it if two put it in opposite orders, each by more than any stated margin, and it's otherwise too close to tell if one is within that margin. Signs are counted likewise. A percentage is null where the mean size is within the margin. Agreement between methods doesn't show that they're right.", "quantities": [{"quantity": "the energy that passivation takes up, in eV, with atoms exchanged with their elements and the Fermi level at mid-gap in Si₀.₅Ge₀.₅", "methods_and_checks": ["Plane-wave PAW DFT, with waves that fade out about a cutoff of 510 eV and end at 561, the one k-point (¼, ¼, ¼) and 0.01 eV of Gaussian smearing. The meta-GGA r²SCAN and the screened hybrid HSE06 each relaxed all the atoms, at a fixed lattice. The learned potential PET-MAD proposed the forms. Each defect is in its lowest held charge, and a group such as OH is whole unless a note says otherwise. A layer's band edges are calculated apart, in the same functional on a k-mesh, and lined up by the potential at its inner atoms. They are the bulk material's, and lack a thin layer's confinement, though a monolayer's are those of the lone sheet. A crystal's have r²SCAN's shift from spin–orbit coupling, which nothing else has, and a glass's lie in the tails of its bands. Against 10 measured activation energies of H₂'s reaction with dangling bonds and of the H's loss, with zero-point terms, HSE06 was 0.35 eV off on average (16% of their size). That missed our marks, but beat predicting no change between like cases. The others' mean misses were: HISS 0.36 eV (17%), r²SCAN 0.39 eV (18%). At the Si and Ge of a channel, its barriers counted from H₂ in the gas were on average 0.33 eV too low (21%), and its energies to free an H atom 0.48 eV too high (18%). Some of the measured barriers count from H₂ dissolved in the oxide, which could move that first error by 0.1 eV (6%) either way. Those are all in Si, SiGe, SiC or SiO₂, and no other material's, passivant's or step's energy was checked. r²SCAN's anharmonic X–H stretches were on average 2.6% from 12 measured ones, some of them on free surfaces. That failed our check, as it did no better between like cases than predicting no change. Against 10 measured levels of dangling bonds at Si and SiC under SiO₂, HSE06 was 0.58 eV off on average (28% of the gap). That failed our check, as it did no better between like cases than predicting no change. On Si its +1/0 levels were on average 0.31 eV too low (28%), and its 0/−1 levels 0.13 eV too high (12%). On SiC those of a C adatom over a second-layer C, which may not be the measured centre, were 2.01 eV too high (62%). Against 46 measured levels of main-group defects in bulk crystals, placed in the middle of such stacks' channels, HSE06 gave a value for 43, and was 0.13 eV off on average (7% of the gap). That missed our marks, but beat predicting no change between like cases. Against 24 measured levels of transition metals placed likewise, HSE06 was 0.18 eV off on average (13% of the gap). That passed our check. Against 9 measured levels in insulators, which are less surely assigned, HSE06 gave a value for 7, and was 0.54 eV off on average (8% of the insulator's calculated gap), mostly too low. That missed our marks, but beat predicting no change between like cases. Against 36 measured valence offsets at insulators, HSE06 was 0.73 eV off on average (36% of their size), mostly too low. That missed our marks, but beat predicting no change between like cases. HSE06's isotropic hyperfine couplings were a median of 22% from 9 measured ones. That missed our marks, but beat predicting no change between like cases. For HfO₂/SiO₂ on Si₀.₅Ge₀.₅(001), the HSE06 barrier for holes from amorphous HfO₂ into amorphous SiO₂, as a mean over its interfaces, is 0.54 eV (53%) under the median of 2 laboratories' measurements. For HfO₂/SiO₂ on Si₀.₅Ge₀.₅(001), the HSE06 barrier for electrons from Si₀.₅Ge₀.₅ into amorphous SiO₂, as a mean over its interfaces, is 0.75 eV (24%) under one laboratory's measurement. "], "members": [{"member": "a dangling bond on Si, backed by one Ge, one O and one Si, at H102, 0.6 Å into the Si₀.₅Ge₀.₅ from interface 1, the upper (001) face of Si₀.₅Ge₀.₅ under SiO₂", "HSE06": -0.3, "HISS": -0.28, "r²SCAN": -0.2}, {"member": "a dangling bond on Si, backed by one Ge, one O and one Si, at H114, 0.4 Å into the Si₀.₅Ge₀.₅ from interface 4, the lower (001) face of Si₀.₅Ge₀.₅ under SiO₂", "HSE06": -0.41, "HISS": -0.37, "r²SCAN": -0.3}], "agreement": {"margin": 0.05, "all methods": {"on_each_member's_sign": {"agree": 2, "disagree": 0}, "on_each_pair's_order": {"agree": 1, "disagree": 0}}, "HISS against HSE06": {"on_each_member's_sign": {"agree": 2, "disagree": 0}, "on_each_pair's_order": {"agree": 1, "disagree": 0}, "mean_difference": 0.03, "mean_absolute_difference_as_percent_of_the_mean_size": 8.5, "mean_absolute_difference_in_changes_between_members_as_percent_of_their_mean_size": 18.2}, "r²SCAN against HSE06": {"on_each_member's_sign": {"agree": 2, "disagree": 0}, "on_each_pair's_order": {"agree": 1, "disagree": 0}, "mean_difference": 0.105, "mean_absolute_difference_as_percent_of_the_mean_size": 29.6, "mean_absolute_difference_in_changes_between_members_as_percent_of_their_mean_size": 9.1}}}]}